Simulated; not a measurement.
{"formula": "MnFeS3", "space_group": "P2_1/m", "property": "magnetic ground state among collinear orders", "method": {"name": "r²SCAN", "program": "dft", "known_error": "On insulators without a U in our tests, it told rightly whether a magnet has a net moment or is an antiferromagnet in 124 of 135, missed measured ordered moments by 0.4 μB on average, and gave an order to 9 of 22 that really have none. Its competing phases and elements may have used any of our builds. Put on one zero, their energies agreed within 0.13 meV per atom in nine of ten, but about one magnetic run in fifty ended in another state."}, "notes": ["The moments are spins alone, and a site's is that within a sphere whose radius is about 0.4 of its atom's shortest bond.", "A label such as S2 counts that element's sites, in the structure's order.", "r²SCAN's large moments can open a gap in a chalcogenide or pnictide of Fe, Co or Ni that is really a metal, as FeSe is, though a real gap may also be over twice as wide."], "caution": "Some of these results are doubtful; see the notes after them.", "values": {"magnetic_order": "antiferromagnetic", "kind_of_order_is_decided_in_this_method": true, "net_moment_μB_per_formula_unit": 0.0, "site_moments_μB": {"Mn": [3.24, -3.24], "Fe": [3.27, -3.27], "S2": [0.13, -0.13], "S3": [0.11, -0.11]}, "list_of_orders": [{"order": "the ground state's order (spins opposed in all of the Fe–Mn pairs at 2.99 Å, all of the Fe–Fe pairs at 3.03 Å, none of the Mn–Mn pairs at 3.36 Å and none of the Fe–Fe pairs at 3.99 Å)", "energy_meV_per_magnetic_atom": -135}, {"order": "spins opposed in all of the Fe–Mn pairs at 2.99 Å, all of the Fe–Fe pairs at 3.03 Å, all of the Mn–Mn pairs at 3.36 Å and none of the Fe–Fe pairs at 3.99 Å", "energy_meV_per_magnetic_atom": -127}, {"order": "spins opposed in none of the Fe–Mn pairs at 2.99 Å, all of the Fe–Fe pairs at 3.03 Å, all of the Mn–Mn pairs at 3.36 Å and all of the Fe–Fe pairs at 3.99 Å", "energy_meV_per_magnetic_atom": -111}, {"order": "Fe opposed to Mn (spins opposed in all of the Fe–Mn pairs at 2.99 Å, none of the Fe–Fe pairs at 3.03 Å, none of the Mn–Mn pairs at 3.36 Å and none of the Fe–Fe pairs at 3.99 Å)", "energy_meV_per_magnetic_atom": -89}, {"order": "parallel spins", "energy_meV_per_magnetic_atom": 0}]}, "structure": {"cell": {"a": 6.081, "b": 3.4, "c": 8.438, "beta": 100.87}, "sites": [["Mn", "2e", 0.1247, 0.25, 0.1644], ["Fe", "2e", 0.3006, 0.25, 0.5203], ["S", "2e", 0.5097, 0.25, 0.318], ["S", "2e", 0.7714, 0.25, -0.0009], ["S", "2e", 0.9642, 0.25, 0.6559]], "relaxed_in": "r²SCAN", "starting_structure": "a calculated one from the Alexandria database"}, "ground_state": {"method": "r²SCAN", "program": "dft", "energy_above_hull_meV_per_atom": 122}, "notes_on_the_results": {"notes": ["By their coarse meshes of k-points, the list's energies can be several meV off.", "Spins are opposed in all of the Fe–Mn pairs at 2.99 Å and in all of the Fe–Fe pairs at 3.03 Å. The spins form (1 0 −2) layers 1.7 to 2.0 Å apart, two up and two down.", "This is the lowest state found from 39 collinear starts. The list's distances and energies, per Mn or Fe atom, are from rougher runs with fewer k-points, on one structure close to the final one. With the two compared states relaxed and with the full k-points, this state lies 94 meV per Mn or Fe atom below parallel spins. The list leaves out further states, from −108 up."]}}